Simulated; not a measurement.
{"formula": "FeGa3", "space_group": "P4_2/mnm", "property": "self-trapping of a carrier as a small polaron", "of": {"carrier": "hole"}, "method": {"name": "r²SCAN supercell at one k-point, searched from several distortions in PBEsol, with the carrier's self-interaction avoided by taking its energy from an orbital of the distorted, neutral cell and its forces from a run with a twentieth of it", "program": "VASP 6.6.1, with our DFT code for the permittivities", "known_error": "In 34 cases in oxides and halides, of which only three were free holes, it agreed with measurement on whether a carrier traps itself."}, "notes": ["The remaining notes are on the crystal's structure and ground state.", "In an intermetallic compound, boride, carbide or silicide of a transition metal, the gap in r²SCAN can be too wide as well as too narrow."], "values": {"trapping_energy_eV": 0.0}, "structure": {"cell": {"a": 6.185, "c": 6.495}, "sites": [["Fe", "4f", 0.157, 0.157, 0], ["Ga", "4c", 0, 0.5, 0], ["Ga", "8j", 0.3447, 0.3447, 0.2637]], "relaxed_in": "r²SCAN", "starting_structure": "a measured one from the Crystallography Open Database"}, "ground_state": {"method": "r²SCAN", "program": "our DFT code", "energy_above_hull_meV_per_atom": 0, "magnetic_order": "none"}, "notes_on_the_results": {"notes": ["The supercell has 64 atoms, and its images lie 10.9 Å apart. In that cell, at one mean-value k-point, away from Γ, VASP relaxed four starting distortions with PBEsol, in which none bound the hole, and then the likeliest of them with r²SCAN. In r²SCAN, at that k-point, the undistorted cell's highest filled orbital is 74% on Fe and 26% on Ga, counting only what lies within spheres about the atoms.", "No self-trapped hole was found. From the likeliest starting structure it spread too far to count as localised in both functionals, even when the forces that it exerts on the atoms were artificially increased. So the trapping energy is given as 0. A large polaron, wider than the cell, isn't ruled out.", "A starting distortion around a single atom was calculated for Fe and Ga. The ions of Fe are kept low-spin, and the method hasn't been tested on them."]}, "run_times": {"this_property": ["Our DFT code, r²SCAN single point (16 atoms, 36 k-points): 9 s on 4 vCPUs (AMD EPYC).", "Our DFT code, r²SCAN DFPT Γ-point phonons, permittivity and Born charges with their ground state (16 atoms, 5×5×5 k-mesh, 5×5×5 k-mesh for the density and further k-points of its own for the field's response): 75 s on 16 vCPUs (AMD EPYC)."]}}